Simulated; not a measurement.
{"formula": "Y2RhIrGa", "space_group": "Imm2", "property": "relaxed structure and formation energy", "method": {"name": "r²SCAN", "program": "dft", "known_error": "On alloys and other crystals with few anions or none in our tests, it missed measured formation enthalpies by 0.05 eV per atom and volumes by 1.5% on average. Its competing phases and elements may have used any of our builds. Put on one zero, their energies agreed within 0.13 meV per atom in nine of ten, but about one magnetic run in fifty ended in another state."}, "notes": ["A learned potential took the relaxation's first steps, and DFT finished it. No distortion of lower symmetry was looked for, except any that an order of spins or orbitals brings, so the crystal may be unstable against one.", "The values with spin–orbit coupling rest on a further run, with no atom moved. All the others leave it out.", "The hull is built from a list of measured and predicted phases of these elements, in the same method. Most of those were relaxed by a learned potential and then loosely by DFT, which in a few left the potential's cell as it was.", "In our tests the cohesive energies of 22 transition metals missed by 0.4 eV per atom on average, and a compound carries its elements' errors in proportion.", "The states at the Fermi level are averaged over about 0.1 eV.", "The formation energy is relative to hcp Y (ferromagnetic in r²SCAN, unlike the real metal; the moments lower that metal by about 40 meV per Y atom), fcc Rh, fcc Ir and α-Ga.", "Our list of phases has no other structure of this formula, so none was compared."], "structure": {"cell": {"a": 4.121, "b": 8.359, "c": 5.814}, "sites": [["Y", "4d", 0, 0.3006, 0], ["Rh", "2a", 0, 0, 0.2542], ["Ir", "2a", 0, 0, 0.7362], ["Ga", "2b", 0, 0.5, 0.496]], "relaxed_in": "r²SCAN", "before_relaxation": {"source": "a calculated one from the Open Quantum Materials Database", "space_group": "Imm2", "cell": {"a": 4.153, "b": 8.417, "c": 5.826}, "sites": [["Y", "4d", 0, 0.2994, 0], ["Rh", "2a", 0, 0, 0.2599], ["Ir", "2a", 0, 0, 0.7363], ["Ga", "2b", 0, 0.5, 0.4985]]}}, "values": {"formation_energy_eV_per_atom": -0.937, "energy_above_hull_meV_per_atom": 0, "cohesive_energy_eV_per_atom": 5.67, "band_gap_eV": 0.0, "states_at_fermi_level_per_eV_per_atom": 0.5, "unenhanced_sommerfeld_coefficient_mJ_per_K2_per_mol_of_atoms": 1.19, "density_g_per_cm3": 9.0, "volume_Å3_per_atom": 20.03, "magnetic_order": "none", "formation_energy_with_spin_orbit_eV_per_atom": -0.93, "band_gap_with_spin_orbit_eV": 0.0, "states_at_fermi_level_with_spin_orbit_per_eV_per_atom": 0.48, "dimensions_of_bonding": 3, "is_polar": true, "nearest_neighbours_Å": {"Ir–Ga": 2.55, "Rh–Ga": 2.55, "Y–Rh": 2.92}, "neighbours": {"Y": "3 Rh (1 at 2.92 and 2 at 3.01 Å), 3 Ir (1 at 2.94 and 2 at 2.98 Å), 4 Ga (2 at 3.25, 1 at 3.33 and 1 at 3.37 Å) and 5 Y (1 at 3.33 and 4 at 3.66 Å)", "Rh": "2 Ga at 2.55 Å, 2 Ir at 2.80 and 3.01 Å and 6 Y (2 at 2.92 and 4 at 3.01 Å)", "Ir": "2 Ga at 2.55 Å, 2 Rh at 2.80 and 3.01 Å and 6 Y (2 at 2.94 and 4 at 2.98 Å)", "Ga": "2 Rh at 2.55 Å, 2 Ir at 2.55 Å and 8 Y (4 at 3.25, 2 at 3.33 and 2 at 3.37 Å) [distorted icosahedron]"}, "lowest_mixture_of_other_formulas": [{"formula": "Y2Ir2Ga", "space_group": "Immm", "share_of_atoms": 0.5, "formation_energy_eV_per_atom": -0.942, "structure_is_by_analogy": true}, {"formula": "Y2Rh2Ga", "space_group": "Immm", "share_of_atoms": 0.5, "formation_energy_eV_per_atom": -0.923, "structure_is_by_analogy": true}], "energy_above_that_mixture_meV_per_atom": -4}, "notes_on_the_results": {"notes": ["The relaxed crystal is itself among the listed phases, one from OQMD.", "No lower state came from starting with parallel spins."]}, "run_times": {"relaxation_and_ground_state": ["The learned potential PET-MAD, first guess at the structure, which DFT may not use (5 atoms): 10 s on 4 vCPUs (AMD EPYC).", "r²SCAN single point, 5 runs (5 atoms): from 7 s (96 k-points, spin-polarised) to 15 s (864 k-points) on 4 vCPUs (AMD EPYC), summing to 58 s.", "r²SCAN relaxation (5 atoms, 576 k-points, 5 steps): 11 s on 16 vCPUs (AMD EPYC).", "r²SCAN single point with band energies (5 atoms, 576 k-points, bands at 331 k-points): 25 s on 4 vCPUs (AMD EPYC).", "r²SCAN single point with density of states (5 atoms, 256 k-points, 2,048-point k-mesh for the density of states): 17 s on 4 vCPUs (AMD EPYC).", "r²SCAN+SOC single point with density of states (5 atoms, 256 k-points, 2,048-point k-mesh for the density of states): 26 s on 16 vCPUs (AMD EPYC).", "Together these used 17 vCPU-minutes."]}}